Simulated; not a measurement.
{"material": "amorphous Ge₁₃Sb₅Se₈₂", "nominal_atomic_percent": {"Ge": 13.0, "Sb": 5.0, "Se": 82.0}, "how_its_cells_were_made": "A learned potential (a NEP) cooled 6 melts of about 100 atoms (starting temperature 1200 K) at 0.7 K/ps, under 0.3 GPa, and another, PET-MAD, annealed them. VASP, in r²SCAN+rVV10 without spin, then relaxed each glass's atoms and volume at 0 K. The melts were cooled under a load, which was chosen to bring six trial glasses near their measured densities. So fast a quench leaves more disorder than a real glass has, and the composition may really crystallise or unmix.", "cell": "Number 1 of 6. One cell's values scatter about the glass's.", "atoms_in_the_cell": {"Ge": 13, "Sb": 4, "Se": 80}, "structure": {"method": "A learned potential's quench, last relaxed in r²SCAN+rVV10 by our DFT code.", "cubic_cell_side_angstrom": 14.357, "positions_angstrom": {"Ge": [[0.09, 9.6, 7.22], [6.0, 2.07, 5.98], [11.52, 12.87, 3.47], [4.92, 9.85, 2.89], [0.63, 12.55, 8.01], [6.14, 7.9, 7.65], [7.49, 9.88, 0.31], [11.33, 13.69, 0.46], [10.32, 12.03, 6.74], [3.03, 2.89, 5.97], [0.4, 7.2, 4.54], [2.59, 0.68, 13.25], [7.41, 13.85, 7.43]], "Sb": [[5.16, 1.43, 1.48], [4.49, 9.29, 11.35], [14.14, 3.3, 5.1], [11.4, 4.9, 7.45]], "Se": [[2.25, 3.02, 12.86], [12.86, 8.44, 1.71], [3.7, 11.12, 4.45], [3.67, 9.68, 0.83], [10.52, 1.85, 8.98], [1.87, 4.76, 6.56], [12.83, 12.21, 1.6], [4.95, 5.91, 7.23], [2.99, 12.69, 2.83], [10.35, 7.25, 11.84], [8.59, 3.29, 3.97], [1.92, 5.67, 3.46], [7.79, 5.5, 3.69], [14.29, 9.2, 3.42], [9.0, 0.72, 10.31], [4.63, 9.4, 8.76], [8.2, 2.98, 6.27], [13.09, 2.94, 7.45], [2.66, 2.28, 1.7], [9.61, 6.82, 3.05], [0.61, 4.93, 10.4], [8.02, 1.89, 0.26], [12.82, 9.83, 11.06], [1.91, 3.01, 10.49], [7.67, 3.08, 12.73], [12.62, 14.29, 5.01], [14.26, 4.03, 0.86], [1.47, 1.25, 5.28], [4.93, 0.44, 13.45], [10.77, 3.94, 13.02], [10.49, 9.47, 11.3], [6.93, 11.01, 2.33], [10.61, 3.36, 0.9], [12.22, 8.75, 7.62], [1.27, 5.89, 1.16], [10.82, 10.95, 4.68], [9.88, 9.56, 0.47], [13.1, 13.75, 8.86], [10.87, 7.6, 4.88], [12.21, 4.78, 1.9], [12.67, 5.96, 4.9], [5.47, 4.1, 1.12], [5.69, 4.38, 13.23], [12.05, 2.02, 12.2], [8.69, 10.44, 7.56], [1.64, 13.46, 11.76], [10.31, 13.03, 12.77], [12.33, 1.87, 3.71], [5.07, 5.51, 9.55], [8.05, 7.35, 9.05], [1.58, 7.95, 6.45], [2.69, 7.48, 11.99], [10.2, 7.35, 14.31], [1.9, 11.18, 1.4], [4.81, 3.24, 4.31], [6.29, 7.85, 14.29], [6.9, 1.02, 9.23], [4.5, 2.39, 7.77], [0.04, 11.58, 5.9], [7.42, 11.96, 8.83], [8.01, 13.23, 13.32], [5.92, 14.08, 5.58], [10.63, 4.09, 9.86], [12.9, 1.06, 14.09], [13.75, 10.53, 13.07], [7.39, 5.11, 9.58], [14.3, 8.51, 14.2], [12.57, 6.79, 8.86], [2.01, 6.71, 9.83], [7.16, 11.16, 12.64], [6.66, 7.93, 11.94], [2.44, 14.1, 8.19], [1.56, 0.32, 1.01], [1.13, 10.52, 9.16], [11.65, 11.94, 8.74], [9.79, 14.0, 2.24], [5.39, 7.79, 4.0], [3.32, 13.14, 10.15], [9.53, 14.22, 6.4], [6.85, 8.92, 5.57]]}}, "density": {"method": "The volume that VASP's r²SCAN+rVV10 gave after the learned potential's quench.", "known_error": "It was about 4% under the measured density in 32 chalcogenide glasses and films.", "g_per_cm3": 4.35}, "thermal_conductivity": {"method": "Calculated by the harmonic theory of Allen and Feldman, in r²SCAN+rVV10 without spin, by our plane-wave PAW DFT code. That relaxed the cell's atoms again at its volume, to 0.003 eV/Å, and found its force constants by perturbation theory, at 300 eV and Γ. They were interpolated to 4×4×4 wavevectors. The long-ranged forces of the Born charges are left out in this cell, where the filled and empty levels at that k-point, which may be a defect's, lie within 0.5 eV, and the levels there are smeared by 0.05 eV. A mode's diffusivity sums its couplings to the others by the heat flux, and we gave that sum's delta function a Gaussian's standard deviation of 0.38 meV, which is four spacings of the lower half of the modes. The modes have Bose–Einstein statistics, and the structure is frozen at every temperature. Anharmonicity, the long free paths of sound waves, any electrons' heat and a film's interfaces are left out.", "known_error": "It usually reads low, and it failed its check on changes. For about 35 chalcogenide glasses and films at room temperature, it gave a median of about 0.75 of the measured value, and 0.6 to 1.15 for eight in ten. Most bulk selenides read about 0.7, as did Ge₂Sb₂Te₅, the best-measured film, while one laboratory's films and two Te-rich glasses mostly read high. It followed the changes among bulk Ge–Ga–Se glasses, but among like tellurides it did worse than assuming none. Other temperatures are unchecked, and many such glasses soften or crystallise below 600 K.", "at_300_k_w_per_m_k": 0.132, "along_x_y_and_z_at_300_k_w_per_m_k": [0.135, 0.127, 0.133], "by_temperature_w_per_m_k": {"100 K": 0.122, "150 K": 0.128, "200 K": 0.13, "250 K": 0.131, "300 K": 0.132, "400 K": 0.132, "500 K": 0.133, "600 K": 0.133}}, "run_times": ["r²SCAN+rVV10 relaxation, perturbation theory and Allen–Feldman sums in our DFT code (97 atoms): 1,054 s on 16 vCPUs (AMD EPYC)."]}